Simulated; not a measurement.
{"formula": "LuNiF6", "space_group": "C2/m", "property": "effective masses", "method": {"name": "r²SCAN+U without spin–orbit coupling or phonons, as the bare bands' conductivity masses, averaged over each edge's carriers at 300 K", "program": "The DFT code and BoltzTraP2 26.3.1", "known_error": "We have no test on magnets, whose masses depend strongly on the functional and the U."}, "notes": ["A carrier's mass is the harmonic mean over directions.", "The distance to the next band is the least at one k-point, among the states within 0.1 eV of the edge.", "A density-of-states mass is that of one band with both spins which would hold as many carriers.", "Spin–orbit coupling on its heavy atoms can change the masses markedly.", "r²SCAN puts lutetium's filled 4f level too high, so it may form the valence top here or mix into it, where a real crystal's doesn't.", "The moments are held in their order, which a real crystal may have lost at 300 K. Another order, even of nearly the same energy, can halve or double a heavy mass.", "Values are capped at 50 mₑ. A heavier mass is only rough, and the interpolation's noise can make it far too light.", "These masses can depend strongly on the U, and with the same U two codes differed by a quarter in one of our tests. Real carriers in such a crystal may hop as small polarons, which are left out.", "Coordinates of k are in the reciprocal axes of the conventional cell.", "The remaining notes are on the crystal's structure and ground state.", "In our tests on five chlorides and bromides, the gap in r²SCAN with a U was up to 1.5 eV too narrow. We have tested no fluoride, whose gap may be several eV too narrow.", "r²SCAN+U can choose the wrong magnetic order, or give one to a crystal that really has none.", "With a U, an order of the d orbitals can distort a crystal far more than it really does."], "caution": "Some of these results are doubtful; see the notes after them.", "values": {"electron_mass_mₑ": 1.9, "electron_masses_by_direction_mₑ": {"at 8° from the normal to the bc plane": 1.3, "along b": 2.2, "at 8° from c": 2.8}, "electron_density_of_states_mass_mₑ": 1.2, "effective_density_of_conduction_states_at_300_K_per_cm3": 3.2e+19, "conduction_bottom_at": "Γ", "distance_to_the_next_conduction_band_of_its_spin_eV": "over 5", "distance_to_the_conduction_bottom_of_the_other_spin_eV": 1.61, "hole_mass_mₑ": 1.4, "hole_masses_by_direction_mₑ": {"along b": 0.87, "along c": 1.1, "normal to the bc plane": "over 50"}, "hole_density_of_states_mass_mₑ": 3.1, "effective_density_of_valence_states_at_300_K_per_cm3": 1.4e+20, "valence_top_at": "zone-boundary point k = (0, 0, 0.5)", "distance_to_the_next_valence_band_of_its_spin_eV": 0.77, "distance_to_the_valence_top_of_the_other_spin_eV": 0.81}, "structure": {"cell": {"a": 9.059, "b": 5.675, "c": 5.429, "beta": 123.92}, "sites": [["Lu", "2a", 0, 0, 0], ["Ni", "2d", 0, 0.5, 0.5], ["F", "4i", 0.2729, 0, 0.3861], ["F", "8j", 0.0547, 0.2625, 0.7869]], "relaxed_in": "r²SCAN+U (U = 2.4 eV on Ni)", "starting_structure": "a calculated one from the Alexandria database"}, "ground_state": {"method": "r²SCAN+U", "program": "dft", "energy_above_hull_meV_per_atom": 70, "magnetic_order": "ferromagnetic", "kind_of_order_is_decided_in_this_method": false}, "notes_on_the_results": {"notes": ["Electrons, whose edge lies at Γ: 1.34 mₑ at 8° from the normal to the bc plane, 2.22 along b and 2.78 at 8° from c, with a harmonic mean of 1.93. Their density-of-states mass, that of one band with both spins which would hold as many carriers as all their valleys do, is 1.18 mₑ. At the edge's own wavevector, the next band of its spin lies 6.27 eV higher. Among the states within 0.1 eV of the edge, that vertical distance is no smaller. The other spin's edge lies about 1.61 eV higher.", "Holes, whose edge lies at the zone-boundary point k = (0, 0, 0.5): 0.87 mₑ along b, 1.08 along c and 5400 normal to the bc plane, with a harmonic mean of 1.45. Their density-of-states mass, that of one band with both spins which would hold as many carriers as all their valleys do, is 3.12 mₑ. At the edge's own wavevector, the next band of its spin lies 0.88 eV lower. Among the states within 0.1 eV of the edge, that vertical distance falls to about 0.77 eV. The other spin's edge lies about 0.81 eV lower.", "The gap of these bands, 0.70 eV, is well under HSE06's, 2.78, but HSE06 can overstate the gaps of such compounds, so either may be the nearer.", "The remaining notes are on the crystal's structure and ground state.", "The crystal's relaxation moved far from the starting structure.", "The crystal's relaxation began in space group Fm-3m with 8 atoms in the primitive cell, and didn't keep that symmetry.", "The magnetic order is undecided, since the lowest states are too close to rank with confidence.", "The gap depends on the order: in r²SCAN+U and on the same k-points, another state, with opposed spins and no net moment, has a gap that is 0.09 eV wider."]}, "run_times": {"this_property": ["r²SCAN+U single point with band energies, 5 runs (8 atoms, 336 k-points, spin-polarised): from 7 s (bands at 139 k-points) to 35 s (bands at 320 k-points) on 16 vCPUs, summing to 1.8 min.", "BoltzTraP2, band interpolation and Boltzmann transport (8 atoms, 2 bands, 659 irreducible k-points): 8 s on 4 vCPUs (Intel Xeon).", "Together these used 30 vCPU-minutes."]}}